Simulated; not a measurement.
{"formula": "NaVO2F2", "space_group": "P2_1", "property": "point defect", "of": {"defect": "Co on V's site"}, "method": {"name": "r²SCAN supercell at one k-point, searched from several starting structures in PBEsol, corrected for its size, and set against HSE06's band edges", "program": "VASP 6.6.1, with our DFT code for the band edges and the permittivity, and pydefect 0.10.1 for the correction", "known_error": "Twenty-nine levels of Ti to Cu, nearly all in tetrahedral semiconductors, were 0.2 eV from measured ones on average, but both in gaps of over 3.5 eV were 0.8 too high; formation energies were 0.5 eV off for Schottky and Frenkel pairs, nearly all in halides, and a like calculation of neutral oxygen vacancies was 0.8 eV off."}, "notes": ["Charges from +2 to −4 were calculated, in a supercell of 72 atoms whose images lie 9.5 Å apart. There, at one mean-value k-point, away from Γ, VASP relaxed 38 defect structures with PBEsol, and then, with r²SCAN, the best at each charge that the defect held. A relaxation stops, often at its first step in the second functional, once it is predicted to gain under 4 meV more in the first or 8 meV in the second, and that gain is counted. One that runs out of steps may have up to 50 meV left. The size correction (after Kumagai and Oba) uses a static permittivity of 6 to 23 by axis.", "Only the nearest neighbours are listed, so longer bonds may be left out.", "The remaining notes are on the crystal's structure and ground state.", "In a chromate or an alkali metal's vanadate, the gap in r²SCAN can be too wide, as four were by 15 to 23% in our tests."], "caution": "Some of these results are doubtful; see the notes after them.", "structure": {"cell": {"a": 6.38, "b": 3.532, "c": 7.151, "beta": 109.55}, "sites": [["Na", "2a", 0.1294, 0, 0.2143], ["V", "2a", 0.3638, 0.0394, 0.7854], ["O", "2a", 0.2162, 0.0427, 0.5582], ["O", "2a", 0.4065, 0.5116, 0.8598], ["F", "2a", 0.1237, 0.9988, 0.8873], ["F", "2a", 0.3587, 0.4985, 0.2423]], "relaxed_in": "r²SCAN", "starting_structure": "a measured one from the Crystallography Open Database"}, "values": {"stable_charges": null, "transition_levels": null, "formation_energy_with_fermi_level_at_valence_band_top_eV": null, "formation_energy_with_fermi_level_in_mid_gap_eV": null}, "ground_state": {"method": "r²SCAN", "program": "our DFT code", "energy_above_hull_meV_per_atom": 0, "magnetic_order": "none"}, "notes_on_the_results": {"notes": ["The band edges are HSE06's, by our DFT code, 3.9 eV apart. Aligned by the mean electrostatic potential, HSE06's valence-band top lies 0.72 eV below r²SCAN's, and its conduction-band bottom 0.56 eV above r²SCAN's, whose gap is 2.57 eV with the supercell's settings. Unless it is said below, a deep level stays put while those edges move, so its depth changes by that edge's shift.", "The defect's levels aren't settled, since at a charge of −1 and −2 a run didn't finish or didn't settle.", "The study goes on without counting those runs of the defect, so none of the numbers below is settled. That leaves no calculated state at a charge of −2, though one there may be stable. It may lie far lower, so any formation energy below may be far too high, and any charge beyond those that were calculated is a guess. As the Fermi level rises through the gap, the defect's charge goes from +2 to +1, then 0, then −1. (+2/+1) lies 0.58 eV above the valence-band top and 3.28 eV below the conduction-band bottom. (+1/0) lies 1.18 eV above the valence-band top and 2.68 eV below the conduction-band bottom. (0/−1) lies 2.60 eV above the valence-band top and 1.26 eV below the conduction-band bottom.", "At a charge of −1, with one unpaired electron and 82% of the atoms' spin on one O and one Co, it has 4 O at 1.70 to 1.99 Å and 2 F at 1.84 to 1.88 Å, where V had 3 O at 1.58 to 1.93 Å and 2 F at 1.85 to 1.91 Å, and lies 0.3 Å off the site. At a charge of 0, with two unpaired electrons and 94% of the atoms' spin on one Co and one O, it has 4 O at 1.64 to 1.94 Å and 2 F at 1.82 to 1.86 Å, where V had 3 O at 1.58 to 1.93 Å and 2 F at 1.85 to 1.91 Å, and lies 0.3 Å off the site. At a charge of +1, with three unpaired electrons and 91% of the atoms' spin on one Co and two O, it has 4 O at 1.65 to 1.92 Å and 2 F at 1.82 to 1.86 Å, where V had 3 O at 1.58 to 1.93 Å and 2 F at 1.85 to 1.91 Å, and lies 0.4 Å off the site. At a charge of +2, with four unpaired electrons and 87% of the atoms' spin on one Co and three O, it has 4 O at 1.70 to 1.87 Å and 2 F at 1.83 to 1.87 Å, where V had 3 O at 1.58 to 1.93 Å and 2 F at 1.85 to 1.91 Å, and lies 0.4 Å off the site.", "Formation energy, not settled: 2.49 eV with the Fermi level in mid-gap (0.74 eV at the valence-band top and 1.23 eV at the conduction-band bottom), under the conditions of growth that favour the defect most, with chemical potentials, counted from the elements at 0 K, of −1.72 eV for Co and −6.20 eV for V, in equilibrium with O₂ gas at 1000 K and 1 bar, solid NaF from the Materials Project, solid Co₃O₄ from the Materials Project and solid Na₂VF₆ (structure by analogy).", "At a charge of −1 the defect can capture a hole from the valence-band top, which frees 2.60 eV. Its luminescence isn't settled, since its levels aren't, so these numbers are only for information. The atoms then move, by 1.5 amu^½ Å in mass-weighted distance, and give 0.65 eV to phonons, so the emission peaks at 1.96 eV. Of that relaxation, 0.39 eV is the correction for the cell's size, mostly for the ions' polarisation beyond it. The motion and its forces are only those within the cell. By the forces that set off that motion, the phonons' mean energy is 77 meV, and so the Huang–Rhys factor is 8.3. That makes the band 0.53 eV wide at half its height in the cold, and 0.55 eV at 300 K. The two states' parabolas cross 1.5 eV up, which is the classical barrier to capture without light. Any error in HSE06's gap passes into these energies.", "At a charge of −1, −2, −3 and −4 at least one starting structure didn't settle, or rearranged the whole cell, and is left out. Where Co has a partly filled d or f shell, its levels are less sure, since r²SCAN misplaces such a shell."]}, "run_times": {"this_property": ["Our DFT code, r²SCAN single point (12 atoms, 60 k-points): 9 s on 4 vCPUs (AMD EPYC).", "Our DFT code, HSE06 single point with band energies (12 atoms, 60 k-points, bands at 4 k-points): 59 s on 16 vCPUs (AMD EPYC).", "Our DFT code, r²SCAN single point with band energies (12 atoms, 128 k-points, bands at 4 k-points): 13 s on 4 vCPUs (AMD EPYC).", "Our DFT code, r²SCAN DFPT Γ-point phonons, permittivity and Born charges with their ground state (12 atoms, 60 k-points, further k-points of its own for the field's response): 30 s on 16 vCPUs (AMD EPYC).", "pydefect, finite-size charge corrections, 35 runs: 2 to 4 s each on 4 vCPUs, summing to 1.8 min.", "Its runs, timed or not, include those on the perfect crystal, and any on an element, but not those behind its hull of competing phases."]}}